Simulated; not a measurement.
{"material": "amorphous In₃₈Zn₃₆Ga₂₆ oxide", "family": "amorphous oxide semiconductors", "design": {"base": "In", "second": "Zn", "second_percent": 36, "third": "Ga", "third_percent": 26, "fourth": null, "fourth_percent": 0}, "nominal_atomic_percent": {"Ga": 11.21, "In": 16.38, "O": 56.9, "Zn": 15.52}, "method": "The learned potential PET-MAD-S 1.6 cooled 6 melts of about 102 atoms (starting temperature 3100 to 3500 K) at 68 to 77 K/ps, with its pressure corrected to DFT's, to 45% of their starting temperature, and then to 300 K in a few ps. r²SCAN+rVV10 then relaxed each glass's atoms and volume at 0 K. Springs kept the hot anions from pairing. So fast a quench leaves more disorder than a real glass has, and the composition may really crystallise or unmix. VASP then calculated the cells in r²SCAN+rVV10 at one k-point, without spin. A cell counts as relaxed if no force is over 0.15 eV/Å. A learned potential proposes how the ions follow a strain or a field, and directions in which it slides are pinned. That can leave one cell's modulus a fifth too high. The moduli are Voigt's averages, an upper bound. Neighbours are counted within 1.32 times the cation's usual distance to its three nearest anions, and their means are over the cations. The mean bond length averages each kind of bond's median. The formation energy is from the elements' crystals and molecules, whose runs had their own cutoff and k-meshes, with no correction. The electrons' responses are plain r²SCAN's. ε∞ is from our DFT code, by perturbation theory on a 3×3×3 mesh, with the cells as VASP had relaxed them. The ions' part of κ is VASP's, with Born charges from a finite field at one k-point. The spectrum is VASP's, of independent electrons on a 3×3×3 mesh, with the empty bands raised by HSE06's shift. Tauc's line is fitted where α is 30,000 to 200,000 per cm, and no gap is given where it ends well below the cells' lowest transitions. The index is at 633 nm, from our DFT code's ε∞, with that spectrum's dispersion.", "check_against_measurements": {"summary": "Against measurements on dense films and bulk glasses of oxides and oxynitrides, this method's mean error, and its root-mean-square error in a change, were: density 1% low and 5% (45 cases); Young's modulus 18% low and 21% (29 cases); index 1% high and 3% (34 cases); dielectric constant κ 3% low and 37% (76 cases); Tauc gap 13% low and 23% (31 cases, and 1 with no value). Over amorphous materials of all sorts, they were 1% high and 2% for 50 bond lengths, and 1% high and 13% for 53 coordination numbers. No formation energy or thermal conductivity was compared. Those cases had ε∞ from VASP's finite field at one k-point, so the index and κ with our DFT code's ε∞ haven't been compared with measurements.", "properties": {"density": {"bar": "met", "least_change_taken_as_resolved": "12%"}, "Young's modulus": {"bar": "missed, with an error in a change of 21% (23% among films), against a bar of 11% and 64% for predicting no change", "least_change_taken_as_resolved": "26%"}, "refractive index": {"bar": "missed, with an error in a change of 4.1% among films, against a bar of 3.5% and 19% for predicting no change", "least_change_taken_as_resolved": "7%"}, "dielectric constant κ": {"bar": "missed, with an error in a change of 37% (45% among films), against a bar of 15% and 90% for predicting no change", "least_change_taken_as_resolved": "57%"}, "mean bond length": {"bar": "missed, with an error in a change of 2.7% among films, against a bar of 2% and 22% for predicting no change", "least_change_taken_as_resolved": "4%"}, "mean coordination number": {"bar": "missed, with an error in a change of 13% (15% among films), against a bar of 10% and 69% for predicting no change", "least_change_taken_as_resolved": "17%"}}}, "density_g_per_cm3": {"mean": 6.064, "standard_error": 0.05, "cells": 6}, "youngs_modulus_gpa": {"mean": 108.875, "standard_error": 3.677, "cells": 6}, "refractive_index": {"mean": 2.106, "standard_error": 0.005, "cells": 4}, "static_dielectric_constant": {"mean": 14.095, "standard_error": 0.487, "cells": 4}, "mean_coordination": {"mean": 4.863, "standard_error": 0.024, "cells": 6}, "mean_bond_length_angstrom": {"mean": 2.042, "standard_error": 0.003, "cells": 6}, "formation_energy_ev_per_atom": {"mean": -1.77, "standard_error": 0.006, "cells": 6}, "reuss_lower_bound_on_youngs_modulus_gpa": 101.309, "neighbours": {"Ga": {"O": {"number": 4.515, "median_distance_angstrom": 1.885}}, "In": {"O": {"number": 5.63, "median_distance_angstrom": 2.163}}, "O": {"Ga": {"number": 0.885, "median_distance_angstrom": 1.885}, "In": {"number": 1.622, "median_distance_angstrom": 2.163}, "Zn": {"number": 1.179, "median_distance_angstrom": 1.994}}, "Zn": {"O": {"number": 4.305, "median_distance_angstrom": 1.994}}}, "notes_on_the_results": {"remarks": ["HSE06's highest filled and lowest empty levels at Γ, which may be a defect's, lie 2.39, 2.37, 2.43, 2.42 eV apart in the cells. It puts the six levels on each side of the gap 1.20 eV further apart, on average, than r²SCAN does.", "No Tauc gap is given, since the fitted line ends below the cells' lowest transitions.", "The cells' own indices are 2.094, 2.102, 2.120, 2.108, and those cells' mean density is 6.099 g/cm³."]}, "run_times": ["r²SCAN response to a field in our DFT code, 4 runs (100 to 102 atoms): 27 to 29 s each on one H100."]}